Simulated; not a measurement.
{"formula": "KNbS2", "space_group": "P6_3/mmc", "property": "point defect", "of": {"defect": "Cl on S's site"}, "method": {"name": "r²SCAN supercell at one k-point, searched from several starting structures in PBEsol, corrected for its size, and set against HSE06's band edges", "program": "VASP 6.6.1, with our DFT code for the band edges and the permittivity, and pydefect 0.10.1 for the correction"}, "notes": ["Charges from +1 to −1 were calculated, in a supercell of 72 atoms whose images lie 10.4 Å apart. There, at one mean-value k-point, away from Γ, VASP relaxed 13 defect structures with PBEsol, and then, with r²SCAN, the best at each charge that the defect held. A relaxation stops, often at its first step in the second functional, once it is predicted to gain under 4 meV more in the first or 8 meV in the second, and that gain is counted. One that runs out of steps may have up to 50 meV left. The size correction (after Kumagai and Oba) uses a static permittivity of 7.4 to 13.8 by axis.", "Cl₂ is taken as no richer than at 1000 K and 1 bar, and all else is at 0 K.", "Only the nearest neighbours are listed, so longer bonds may be left out."], "caution": "Some of these results are doubtful; see the notes after them.", "values": {"host_band_gap_eV": 1.29, "stable_charges": [1, 0], "transition_levels": [{"charges": "+1/0", "above_valence_band_eV": 0.79, "below_conduction_band_eV": 0.49}], "formation_energy_with_fermi_level_at_valence_band_top_eV": {"+1": 2.11, "0": 2.9, "-1": 4.22}, "formation_energy_with_fermi_level_in_mid_gap_eV": 2.75, "growth_for_these_energies": {"favours_the_defect": "most", "chemical_potentials_from_elements_at_0_K_eV": {"Cl": -3.79, "S": -2.42}, "in_equilibrium_with": ["solid K₂S from the Materials Project", "solid KNb₆S₈ from the Materials Project", "solid KCl from the Materials Project"]}, "unpaired_electrons": {"+1": 0, "0": 1}, "capture_of_a_carrier": {"charge_before": 0, "captures": "hole", "zero_phonon_line_eV": 0.79, "relaxation_energy_eV": 0.26, "mean_phonon_energy_meV": 23, "huang_rhys_factor": 11.3, "classical_barrier_to_nonradiative_capture_eV": 0.27, "emission_peak_if_radiative_eV": 0.53, "emission_width_at_300_K_eV": 0.28}}, "structure": {"cell": {"a": 3.463, "c": 15.542}, "sites": [["K", "2a", 0, 0, 0], ["Nb", "2b", 0, 0, 0.25], ["S", "4f", "1/3", "2/3", 0.1512]], "relaxed_in": "r²SCAN", "starting_structure": "a calculated one from the Materials Project"}, "ground_state": {"method": "r²SCAN", "program": "our DFT code", "energy_above_hull_meV_per_atom": 0, "magnetic_order": "none"}, "notes_on_the_results": {"notes": ["Aligned by the mean electrostatic potential, HSE06's valence-band top lies 0.22 eV below r²SCAN's, and its conduction-band bottom 0.08 eV above r²SCAN's, whose gap is 0.99 eV with the supercell's settings. Unless it is said below, a deep level stays put while those edges move, so its depth changes by that edge's shift.", "No negative state was found to be stable in the gap (though the crossing (0/−1) lies only 0.04 eV inside the conduction band).", "At a charge of +1, it has 3 Nb at 2.61 Å, 3 K at 3.09 Å and 1 S at 3.10 Å, where S had 3 Nb at 2.52 Å, 1 S at 3.07 Å and 3 K at 3.09 Å. At a charge of 0, with one unpaired electron and 64% of the atoms' spin on one Nb, it has 3 Nb at 2.61 to 2.98 Å, 3 K at 2.95 to 3.06 Å and 1 S at 3.23 Å, where S had 3 Nb at 2.52 Å, 1 S at 3.07 Å and 3 K at 3.09 Å, and lies 0.3 Å off the site.", "At a charge of 0 the defect can capture a hole from the valence-band top, which frees 0.79 eV. The atoms then move, by 2.2 amu^½ Å in mass-weighted distance, and give 0.26 eV to phonons, so the emission peaks at 0.53 eV. By the forces that set off that motion, the phonons' mean energy is 23 meV, and so the Huang–Rhys factor is 11. That makes the band 0.18 eV wide at half its height in the cold, and 0.28 eV at 300 K. The two states' parabolas cross 0.27 eV up, which is the classical barrier to capture without light. Any error in HSE06's gap passes into these energies. Stiff modes rule the phonons' mean energy, so the Huang–Rhys factor is a lower bound. In our tests in GaN, this method's emission peaks were 0.15 to 0.9 eV too low.", "Another form of this crystal is 5 meV per atom lower, so this one may be unstable to a distortion that this supercell can't hold.", "The remaining notes are on the crystal's structure and ground state.", "At its size, the gap in r²SCAN is typically 20 to 40% too narrow, by our tests, and can be under half the real one."], "on_the_method": {"known_error": "Twenty donors' levels were 0.15 eV from measured ones on average, but the seven deeper than 0.1 eV were 0.4 off and the worst 1.4; formation energies were 0.5 eV off for Schottky and Frenkel pairs, nearly all in halides, and a like calculation of neutral oxygen vacancies was 0.8 eV off."}}, "run_times": {"this_property": ["Our DFT code, r²SCAN single point (8 atoms, 98 k-points): 5 s on 4 vCPUs (Intel Xeon).", "Our DFT code, HSE06 single point with band energies (8 atoms, 128 k-points, bands at 5 k-points): 59 s on 16 vCPUs (Intel Xeon).", "Our DFT code, r²SCAN single point with band energies (8 atoms, 162 k-points, bands at 4 k-points): 7 s on 4 vCPUs (Intel Xeon).", "Our DFT code, r²SCAN DFPT Γ-point phonons, permittivity and Born charges with their ground state (8 atoms, 162 k-points, further k-points of its own for the field's response): 16 s on 16 vCPUs (AMD EPYC).", "pydefect, finite-size charge corrections, 15 runs: 2 to 3 s each on 4 vCPUs, summing to 37 s.", "Its runs, timed or not, include those on the perfect crystal, and any on an element, but not those behind its hull of competing phases."]}}